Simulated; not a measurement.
{"title": "The residual resistivity of Ir (fcc) with P on sites of Ir, 12.0 for each 100 of all its sites", "composition, at.%": {"Ir": 88.0, "P": 12.0}, "the perfect crystal": "Ir (fcc), Fm-3m (225)", "series": ["The residual resistivity of Ir (fcc) with P on sites of Ir", "The residual resistivity of Ir (fcc) with defects, about 12 for each 100 of all the crystal's sites", "The residual resistivity of metals with P on sites of the host, about 12 for each 100 of all the crystal's sites"], "method": "The Kubo–Greenwood formula, summed by our own script on the levels and velocities of plane-wave PAW DFT in VASP 6.6.1, in r²SCAN, PBEsol and LDA, all on structures that PBEsol relaxed at 400 eV on 2×2×2 k-points. Each method has one self-consistent run on each cell, on 8 other inequivalent k-points, at 400 eV, with a Gaussian smearing of 0.1 eV and the PBE PAW datasets P and Ir. The runs have no spin, and no moments were tried. A periodic cell conducts perfectly by itself, so each one's conductivity, as a mean over directions, was summed with an added scattering rate η of 0.1 to 0.5 eV (a Lorentzian's half width), and fitted to 1/(ρ + aη) + cη. The result is the cells' mean ρ, and the extrapolation is our own. The atoms are at rest, so it leaves out phonons, as well as grain boundaries, surfaces, spin–orbit coupling and localisation beyond the cell.", "structures found by": "Three supercells of different shapes each had 208 Ir sites. In each, 25 random Ir atoms were replaced by P. Each cell was shaken and relaxed on the learned potential PET-MAD, and PBEsol then relaxed its atoms and its cell. The disorder is frozen in, and wasn't annealed. We didn't calculate whether the crystal would hold so much, or would hold it in this form, so a real film may instead have other defects, clusters or a second phase.", "our tests": "We compared about 680 of our results with about 3 defects for each 100 sites, in PBEsol, with the dilute limit by another method and program, which they needn't match exactly. In hosts with ample carriers, about 530 defects with no spin gave a median of 0.99 times that limit, with four fifths between 0.78 and 1.22 times, and all between 0.3 and 2.5. Another 70 weak scatterers, whose limit is under 5 µΩ·cm, gave 0.8 to 2.3 times, and 34 that were run with spin 0.2 to 1.9. In semimetals and other hosts with few carriers, 46 gave 0.1 to 3.3 times. That leaves out the cases that we call unresolved and ten whose guests lay in another place, and no larger amount was compared. The functionals share these errors, so their spread is no bound on them.", "lab check": "This method narrowly passed its lab check on crystals. r²SCAN (or PBEsol, for three with moments) was off by a factor of 1.32 on average, where our limit for passing is 1.35, against the measured residual resistivities of 21 crystals with 2 to 26% of vacancies or solutes. It gave 0.6 to 1.3 times the measured value, but 3.5 times for one nitride whose perfect crystal is unstable. It put in the right order all ten pairs that differ only in amount, and whose measured values differ by over 20%. None had interstitials or exchanged atoms, and none was of NiAl, TiN, Ru, Mo, Rh or Ir.", "doubts": ["Spin–orbit coupling, which these values lack, raised the resistivity of a lone defect of their sort by 15% in our other runs.", "Some of these results are doubtful; see the notes after them."], "results": {"r²SCAN": {"the residual resistivity, in µΩ·cm": 66.7, "the same from each cell alone, µΩ·cm": [67.9, 68.4, 63.8], "the same from η of 0.2 to 0.6 eV, µΩ·cm": 66.8, "the same for the perfect crystal, which should give zero, µΩ·cm": 0.1, "states at the Fermi level, per eV and atom": 0.81, "the perfect crystal's states there": 0.81}, "PBEsol": {"the residual resistivity, in µΩ·cm": 65.0, "the same from each cell alone, µΩ·cm": [66.1, 66.3, 62.5], "the same from η of 0.2 to 0.6 eV, µΩ·cm": 65.0, "the same for the perfect crystal, which should give zero, µΩ·cm": 0.1, "states at the Fermi level, per eV and atom": 0.86, "the perfect crystal's states there": 0.84}, "LDA": {"the residual resistivity, in µΩ·cm": 64.3, "the same from each cell alone, µΩ·cm": [65.4, 65.6, 61.9], "the same from η of 0.2 to 0.6 eV, µΩ·cm": 64.3, "the same for the perfect crystal, which should give zero, µΩ·cm": 0.1, "states at the Fermi level, per eV and atom": 0.87, "the perfect crystal's states there": 0.84}}, "the methods' range, as % of their mean": 4, "the resistivity over the number of defects for each 100 of all the sites, µΩ·cm": {"r²SCAN": 5.5, "PBEsol": 5.4, "LDA": 5.3}, "the relaxed cells, in PBEsol": {"density, g/cm³": 20.3, "the perfect crystal's density, g/cm³": 22.6, "swelling over the perfect crystal with as many sites, % by volume (unsure by 0.5 points or more)": 0.4, "the largest principal strain of any cell against the perfect crystal, at equal volumes, % (unsure by up to 2 points)": 0.8, "rms move of the atoms from their sites, Å": 0.31, "shortest and typical distance from an atom of the first element to the nearest of the second, Å": {"P–P": [2.81, 3.18], "P–Ir": [2.21, 2.35], "Ir–Ir": [2.55, 2.64]}}, "the first cell": {"vectors, Å": [[3.861, -9.675, 9.559], [3.794, -7.751, -11.455], [13.396, 5.804, 0.045]], "atoms, Å": [["P", 14.84, -13.59, -1.96], ["P", 18.83, -10.43, -1.82], ["P", 15.28, -11.24, -0.03], ["P", 7.7, -6.4, -9.62], ["P", 5.7, -9.73, -8.16], ["P", 11.43, -4.02, -7.43], ["P", 5.82, -11.86, -5.54], ["P", 15.52, -6.13, -1.77], ["P", 9.08, -13.44, 0.0], ["P", 6.05, -7.6, -5.98], ["P", 7.98, -9.84, -1.97], ["P", 13.44, -9.62, 3.93], ["P", 5.64, -5.93, -3.76], ["P", 9.34, -4.29, -1.93], ["P", 4.07, -9.58, 5.59], ["P", 14.99, 1.77, -5.66], ["P", 5.51, -3.59, -2.03], ["P", 7.59, -1.39, -1.92], ["P", 9.95, 0.09, -1.32], ["P", 3.99, -7.34, 0.19], ["P", 9.74, -2.32, 0.37], ["P", 9.26, -7.93, 5.64], ["P", 10.93, -5.68, 6.04], ["P", 13.5, -3.3, 5.87], ["P", 11.34, 3.49, -0.23], ["Ir", 17.2, -3.91, -9.49], ["Ir", 17.13, -5.84, -7.63], ["Ir", 17.17, -7.73, -5.67], ["Ir", 15.24, -11.49, -3.67], ["Ir", 17.4, -9.76, -3.59], ["Ir", 19.14, -7.72, -3.74], ["Ir", 17.43, -12.23, -2.37], ["Ir", 11.51, -5.92, -9.6], ["Ir", 12.7, -3.54, -9.45], ["Ir", 15.08, -2.41, -9.68], ["Ir", 9.59, -9.65, -7.62], ["Ir", 11.49, -7.72, -7.66], ["Ir", 13.39, -5.74, -7.69], ["Ir", 15.41, -3.91, -7.47], ["Ir", 9.57, -11.56, -5.69], ["Ir", 11.48, -9.58, -5.73], ["Ir", 13.4, -7.68, -5.71], ["Ir", 15.32, -5.82, -5.69], ["Ir", 4.86, -9.62, -5.99], ["Ir", 9.65, -13.5, -3.75], ["Ir", 11.47, -11.5, -3.79], ["Ir", 13.4, -9.58, -3.79], ["Ir", 15.34, -7.6, -3.7], ["Ir", 17.36, -5.68, -4.0], ["Ir", 9.51, -15.51, -1.94], ["Ir", 11.2, -13.95, -0.72], ["Ir", 13.36, -11.45, -1.84], ["Ir", 15.41, -9.67, -1.79], ["Ir", 17.28, -7.74, -1.83], ["Ir", 17.51, -9.7, -0.01], ["Ir", 19.22, -7.71, 0.08], ["Ir", 5.68, -7.76, -9.54], ["Ir", 9.91, -3.55, -9.39], ["Ir", 7.73, -7.69, -7.67], ["Ir", 9.7, -5.69, -7.68], ["Ir", 13.59, -1.91, -7.6], ["Ir", 15.4, 0.09, -7.4], ["Ir", 7.61, -9.64, -5.67], ["Ir", 9.55, -7.7, -5.73], ["Ir", 11.48, -5.8, -5.68], ["Ir", 13.46, -3.93, -5.69], ["Ir", 15.35, -1.98, -5.63], ["Ir", 7.65, -11.59, -3.83], ["Ir", 9.53, -9.62, -3.81], ["Ir", 11.44, -7.7, -3.77], ["Ir", 13.35, -5.79, -3.78], ["Ir", 15.27, -3.93, -3.79], ["Ir", 7.68, -13.51, -1.9], ["Ir", 9.72, -11.64, -1.87], ["Ir", 11.45, -9.6, -1.89], ["Ir", 13.36, -7.7, -1.87], ["Ir", 17.05, -4.08, -1.88], ["Ir", 7.69, -15.46, 0.03], ["Ir", 11.59, -11.48, 0.08], ["Ir", 13.4, -9.6, 0.08], ["Ir", 15.33, -7.72, 0.06], ["Ir", 17.25, -5.83, 0.14], ["Ir", 13.32, -11.36, 2.22], ["Ir", 15.46, -9.82, 1.8], ["Ir", 17.27, -7.79, 1.94], ["Ir", 3.7, -7.73, -7.69], ["Ir", 5.76, -5.84, -7.61], ["Ir", 7.74, -3.81, -7.67], ["Ir", 7.75, -5.69, -5.86], ["Ir", 9.56, -3.81, -5.67], ["Ir", 11.61, -2.13, -5.87], ["Ir", 13.37, -0.1, -5.66], ["Ir", 5.91, -9.61, -3.43], ["Ir", 7.38, -7.51, -3.96], ["Ir", 9.48, -5.78, -3.8], ["Ir", 11.44, -3.82, -3.81], ["Ir", 13.34, -1.97, -3.76], ["Ir", 15.36, -0.14, -3.71], ["Ir", 5.69, -11.65, -1.86], ["Ir", 9.47, -7.79, -1.9], ["Ir", 11.42, -5.71, -1.86], ["Ir", 13.33, -3.87, -1.87], ["Ir", 15.25, -2.06, -1.88], ["Ir", 7.64, -11.49, -0.1], ["Ir", 9.59, -9.65, 0.05], ["Ir", 11.5, -7.7, 0.04], ["Ir", 13.48, -5.79, -0.01], ["Ir", 15.32, -3.84, 0.1], ["Ir", 7.74, -13.53, 1.88], ["Ir", 9.61, -11.61, 1.9], ["Ir", 11.42, -9.62, 1.91], ["Ir", 13.43, -7.71, 1.92], ["Ir", 15.33, -5.85, 2.0], ["Ir", 17.19, -3.9, 2.01], ["Ir", 15.29, -7.96, 3.83], ["Ir", 17.28, -5.91, 3.85], ["Ir", 4.06, -6.02, -5.56], ["Ir", 5.65, -3.87, -5.81], ["Ir", 7.54, -2.12, -5.63], ["Ir", 3.83, -7.98, -3.8], ["Ir", 7.17, -4.11, -3.72], ["Ir", 9.24, -2.37, -3.29], ["Ir", 11.21, -0.32, -3.94], ["Ir", 13.4, 1.81, -3.78], ["Ir", 5.4, -7.79, -1.64], ["Ir", 7.65, -5.9, -1.81], ["Ir", 11.25, -1.85, -1.67], ["Ir", 13.41, -0.08, -1.86], ["Ir", 5.68, -9.7, 0.12], ["Ir", 7.58, -7.77, 0.02], ["Ir", 9.61, -5.88, 0.1], ["Ir", 11.61, -3.89, 0.12], ["Ir", 13.46, -1.96, 0.08], ["Ir", 15.48, -0.13, -0.04], ["Ir", 5.81, -11.65, 1.96], ["Ir", 7.67, -9.64, 1.91], ["Ir", 9.57, -7.72, 1.99], ["Ir", 11.53, -5.83, 2.02], ["Ir", 13.47, -3.93, 2.05], ["Ir", 15.36, -1.95, 2.0], ["Ir", 7.68, -11.52, 3.77], ["Ir", 9.59, -9.61, 3.9], ["Ir", 11.6, -7.85, 3.8], ["Ir", 13.45, -5.88, 3.93], ["Ir", 15.39, -3.94, 4.03], ["Ir", 13.4, -7.87, 5.77], ["Ir", 15.4, -6.1, 5.73], ["Ir", 3.41, -3.8, -4.15], ["Ir", 5.63, -1.95, -3.85], ["Ir", 7.8, -0.18, -3.97], ["Ir", 4.08, -5.48, -2.11], ["Ir", 11.36, 1.78, -1.88], ["Ir", 13.22, 3.74, -1.67], ["Ir", 5.8, -5.74, 0.04], ["Ir", 7.91, -3.87, 0.03], ["Ir", 11.68, 0.02, 0.19], ["Ir", 13.52, 1.83, 0.14], ["Ir", 5.68, -7.74, 1.91], ["Ir", 7.69, -5.79, 1.97], ["Ir", 9.64, -3.95, 2.05], ["Ir", 11.53, -1.93, 1.98], ["Ir", 13.52, -0.02, 2.04], ["Ir", 5.75, -9.7, 3.8], ["Ir", 7.63, -7.7, 3.85], ["Ir", 9.74, -5.95, 4.07], ["Ir", 11.54, -3.91, 3.89], ["Ir", 13.45, -1.98, 3.92], ["Ir", 15.39, 0.17, 4.0], ["Ir", 5.53, -11.51, 5.88], ["Ir", 7.6, -9.71, 5.77], ["Ir", 15.37, -1.74, 5.78], ["Ir", 11.17, -7.71, 7.2], ["Ir", 13.08, -5.4, 6.62], ["Ir", 15.61, -3.91, 7.17], ["Ir", 1.87, -3.91, -1.91], ["Ir", 3.74, -1.99, -1.96], ["Ir", 5.66, -0.03, -1.91], ["Ir", 3.84, -3.84, 0.02], ["Ir", 5.96, -2.09, -0.23], ["Ir", 7.92, 0.14, -0.24], ["Ir", 9.12, 2.59, -0.29], ["Ir", 3.84, -5.72, 1.98], ["Ir", 5.81, -3.81, 1.89], ["Ir", 7.76, -1.91, 1.85], ["Ir", 9.65, 0.03, 1.92], ["Ir", 11.28, 2.22, 1.69], ["Ir", 3.84, -7.73, 3.87], ["Ir", 5.77, -5.78, 3.83], ["Ir", 7.67, -3.85, 3.84], ["Ir", 9.61, -1.9, 3.85], ["Ir", 11.53, 0.0, 3.84], ["Ir", 5.74, -7.75, 5.77], ["Ir", 7.65, -5.72, 5.77], ["Ir", 9.58, -3.78, 5.76], ["Ir", 11.53, -1.93, 5.8], ["Ir", 5.69, -9.64, 7.7], ["Ir", 7.68, -7.69, 7.62], ["Ir", 9.42, -5.68, 7.82], ["Ir", 1.88, -1.95, -0.01], ["Ir", 3.8, -0.03, -0.06], ["Ir", 5.69, 2.02, 0.02], ["Ir", 1.95, -3.87, 1.96], ["Ir", 3.89, -1.92, 1.9], ["Ir", 5.87, -0.02, 1.78], ["Ir", 3.92, -3.77, 3.85], ["Ir", 3.95, -5.76, 5.77], ["Ir", 3.86, -7.63, 7.67], ["Ir", 20.91, -11.49, -1.9]]}, "notes_on_the_results": {"doubts": ["In the relaxation up to 18 of a cell's atoms on sites moved by over 0.6 Å, so many of its defects may have changed their form, and the name says only how they began.", "A relaxation stopped early, with forces of up to 0.12 eV/Å and pressures of up to 0.2 GPa."]}, "run_times": ["relaxations with the learned potential PET-MAD, and not DFT, 4 runs (208 atoms): 32 to 203 s each on 4 vCPUs (AMD EPYC).", "PBEsol relaxation, in VASP, 10 runs (208 atoms): 1,807 to 10,526 s each on 32 vCPUs (AMD EPYC, Intel Xeon).", "r²SCAN single point with optical matrix elements, in VASP, 6 runs (208 atoms): 3,081 to 6,325 s each on 32 vCPUs (AMD EPYC, Intel Xeon).", "PBEsol single point with optical matrix elements, in VASP, 6 runs (208 atoms): 2,370 to 8,402 s each on 32 vCPUs (AMD EPYC).", "LDA single point with optical matrix elements, in VASP, 6 runs (208 atoms): 1,721 to 4,084 s each on 32 vCPUs (AMD EPYC, Intel Xeon)."]}